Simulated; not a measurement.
{"formula": "Tl4GeS4", "space_group": "Cc", "property": "effective masses", "method": {"name": "r²SCAN+rVV10 without spin–orbit coupling or phonons, as the bare bands' conductivity masses, averaged over each edge's carriers at 300 K", "program": "The DFT code and BoltzTraP2 26.3.1", "known_error": "Without spin–orbit coupling, masses in compounds of Tl, Pb, Bi, Po or At can be far off, and in our tests on two lead chalcogenides were about four times the measured ones or more."}, "notes": ["A carrier's mass is the harmonic mean over directions.", "The distance to the next band is the least at one k-point, among the states within 0.1 eV of the edge.", "Spin–orbit coupling on its heavy atoms can change the masses markedly.", "Coordinates of k are in the reciprocal axes of the conventional cell.", "The remaining notes are on the crystal's structure and ground state.", "The gap in r²SCAN+rVV10 is typically 20 to 30% too narrow, by our tests.", "With spin–orbit coupling a gap in r²SCAN+rVV10 is usually too narrow, so it needn't be nearer the real one than the gap without."], "caution": "Some of these results are doubtful; see the notes after them.", "values": {"electron_mass_mₑ": 0.66, "electron_masses_by_direction_mₑ": {"at 19° from the normal to the bc plane": 0.51, "along b": 0.71, "at 19° from c": 0.86}, "electron_density_of_states_mass_mₑ": 1.2, "effective_density_of_conduction_states_at_300_K_per_cm3": 3.5e+19, "conduction_bottom_at": "near k = (0.38, 0, −0.34)", "distance_to_the_next_conduction_band_eV": 0.04, "hole_mass_mₑ": 2.3, "hole_masses_by_direction_mₑ": {"at 7° from the normal to the ab plane": 1.1, "along b": 4.7, "at 7° from a": 6.3}, "hole_density_of_states_mass_mₑ": 5.1, "effective_density_of_valence_states_at_300_K_per_cm3": 2.9e+20, "valence_top_at": "zone-boundary point k = (1, 0, 0)", "distance_to_the_next_valence_band_eV": 0.06}, "structure": {"cell": {"a": 12.585, "b": 11.177, "c": 7.548, "beta": 112.21}, "sites": [["Tl", "4a", 0, 0.007, 0], ["Tl", "4a", 0.0919, 0.2939, 0.9849], ["Tl", "4a", 0.1627, 0.3714, 0.5048], ["Tl", "4a", 0.2978, 0.1136, 0.4102], ["Ge", "4a", 0.3719, 0.2121, 0.9559], ["S", "4a", 0.2009, 0.1444, 0.7662], ["S", "4a", 0.3459, 0.3602, 0.1311], ["S", "4a", 0.4582, 0.2812, 0.7704], ["S", "4a", 0.4701, 0.0606, 0.1367]], "relaxed_in": "r²SCAN+rVV10", "starting_structure": "a measured one from the Crystallography Open Database"}, "ground_state": {"method": "r²SCAN+rVV10", "program": "dft", "energy_above_hull_meV_per_atom": 0, "magnetic_order": "none"}, "notes_on_the_results": {"notes": ["HSE06 puts the valence top at zone-boundary point k = (0.5, 0.5, 0), so the holes' masses may differ from these."]}, "run_times": {"this_property": ["r²SCAN+rVV10 single point with band energies, 6 runs (18 atoms, 24 k-points): from 16 s (bands at 39 k-points) to 72 s (bands at 320 k-points) on 16 vCPUs (AMD EPYC), summing to 5.4 min.", "r²SCAN+rVV10 single point with band energies (18 atoms, 24 k-points, bands at 1 k-point): 19 s on 4 vCPUs (AMD EPYC).", "BoltzTraP2, band interpolation and Boltzmann transport (18 atoms, 7 bands, 809 irreducible k-points): 23 s on 4 vCPUs (AMD EPYC).", "Together these used 90 vCPU-minutes."]}}